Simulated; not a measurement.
{"material": "amorphous Zr₀.₇Al₀.₃O₁.₈₅ on 4H-SiC", "family": "amorphous insulators on GaN and silicon carbide", "design": {"channel": "4H-SiC", "host": "Zr", "guest": "Al", "share": 0.3, "nitrogen": 0}, "what": "one cell of amorphous Zr₀.₇Al₀.₃O₁.₈₅", "formula": "Al12Zr28O74", "method": "Quenched from the melt with the learned potential PET-MAD, which also gave the vibrations, and relaxed with its cell in r²SCAN (our DFT code). The gap with vibrations is from one snapshot, so its difference from the gap at rest is noisy. A gap is at Γ. It passes over one filled level for every 20 anions, and up to as many empty ones that are spread over fewer than ten atoms. The optical permittivity is from r²SCAN in VASP.", "check_against_measurements": {"summary": "Barriers for holes were compared with 18 photoemission values from three groups, mostly of simple oxides on GaN. A change of insulator within one group's values was 0.63 eV off, against 1.03 eV for predicting no change, but among the metal oxides alone it was hardly better than predicting no change. Barriers for electrons failed the same check (1.6 eV off, no better than no change), and oxynitrides, the interface's own dipole and the other properties are unchecked.", "properties": {"barrier for holes": {"bar": "missed, with an error in a change of 0.63 eV, where 0.5 was allowed and predicting no change gives 1.03", "least_change_taken_as_resolved": "0.65 eV"}}, "failed": {"barrier for electrons": "an error in a change of 1.63 eV, against a bar of 0.50 and 1.60 for predicting no change"}}, "known_limit": "Against 12 measured cases on GaN and SiC, ten of this method's conduction edges were within about 0.8 eV, as often high as low. MgO's was about 3 eV too low, and that of an oxide of Al and Ti 1.5 eV too high. So a change in the barrier for electrons between insulators was no better than predicting none.", "caveats": ["By our own rule, a cell is partly crystallised if its cations' strongest Bragg peak is over half a perfect crystal's. Glassy ones have 0.15 to 0.4 of it, and some lie between.", "The hybrid's gaps of these glasses can miss those of real films by about 2 eV either way. Silica's is 9.9 eV against a measured 8.9 (Afanas'ev and Stesmans, 2000), and MgO's barriers on GaN are 2.3 eV for holes and 0.1 for electrons, against a measured 1.2 and 2.8 (Supardan and colleagues, 2019)."], "quench_ps": 14.4, "partly_crystallised": false, "density_g_cm3": 4.824, "optical_permittivity_zz": 4.182, "gap_ev": {"r2scan": 4.334, "hse06": 5.446, "dielectric_dependent_pbe0": 6.107, "dielectric_dependent_pbe0_with_vibrations": 5.989}, "cations": {"Al": {"anions_around": 4.583, "median_bond_angstrom": 1.802}, "Zr": {"anions_around": 6.75, "median_bond_angstrom": 2.141}}, "largest_force_left_ev_angstrom": 0.041, "structure_from_learned_potential": {"lattice_angstrom": [[11.195, 0.0, 0.0], [0.0, 11.195, 0.0], [0.0, 0.0, 11.195]], "sites_fractional": [["O", 0.58, 0.0483, 0.3125], ["O", 0.712, 0.1354, 0.5115], ["O", 0.6473, 0.6371, 0.0735], ["Zr", 0.8375, 0.0013, 0.5292], ["Al", 0.7405, 0.2854, 0.1009], ["O", 0.6012, 0.2643, 0.6956], ["O", 0.2455, 0.8141, 0.8594], ["Zr", 0.9211, 0.0362, 0.1933], ["Zr", 0.434, 0.5504, 0.8095], ["O", 0.0771, 0.4865, 0.741], ["Al", 0.0514, 0.4927, 0.3465], ["O", 0.0605, 0.1065, 0.0485], ["O", 0.1837, 0.728, 0.6526], ["Al", 0.3013, 0.5303, 0.2701], ["Zr", 0.4023, 0.8034, 0.3716], ["Al", 0.7889, 0.4104, 0.3456], ["Zr", 0.1099, 0.6523, 0.8142], ["O", 0.8502, 0.4366, 0.6624], ["Zr", 0.5252, 0.4776, 0.5165], ["O", 0.7208, 0.2868, 0.257], ["O", 0.9483, 0.8871, 0.6255], ["O", 0.2493, 0.2826, 0.0046], ["Zr", 0.1297, 0.2561, 0.1495], ["Zr", 0.4059, 0.2253, 0.6788], ["O", 0.6994, 0.54, 0.3379], ["O", 0.6154, 0.3031, 0.0048], ["O", 0.2516, 0.1749, 0.5156], ["Al", 0.6191, 0.4803, 0.0181], ["O", 0.0278, 0.0979, 0.4761], ["Zr", 0.9211, 0.1697, 0.8887], ["O", 0.6479, 0.5769, 0.618], ["O", 0.0396, 0.2656, 0.8037], ["O", 0.0324, 0.5446, 0.4939], ["O", 0.9548, 0.6829, 0.1309], ["O", 0.0078, 0.8111, 0.878], ["Zr", 0.9403, 0.512, 0.068], ["Zr", 0.3123, 0.2879, 0.3811], ["O", 0.2441, 0.1439, 0.2602], ["O", 0.7034, 0.8817, 0.5347], ["O", 0.8949, 0.1331, 0.664], ["O", 0.1892, 0.9693, 0.5992], ["O", 0.8759, 0.3239, 0.4473], ["O", 0.0969, 0.5456, 0.9687], ["Zr", 0.078, 0.7753, 0.2408], ["O", 0.7603, 0.8188, 0.9749], ["O", 0.0666, 0.0311, 0.8112], ["O", 0.4623, 0.1333, 0.0647], ["O", 0.2447, 0.2701, 0.7346], ["O", 0.9495, 0.6623, 0.6893], ["O", 0.7107, 0.7522, 0.7536], ["Zr", 0.3118, 0.8738, 0.6917], ["Zr", 0.1564, 0.3845, 0.8787], ["O", 0.394, 0.6543, 0.2475], ["O", 0.8439, 0.0022, 0.8618], ["Zr", 0.7713, 0.2726, 0.6281], ["O", 0.3874, 0.0375, 0.7487], ["O", 0.9837, 0.1943, 0.2569], ["O", 0.1524, 0.5892, 0.2729], ["O", 0.122, 0.3457, 0.3449], ["Al", 0.4369, 0.0754, 0.9076], ["Zr", 0.5838, 0.6213, 0.2398], ["O", 0.9743, 0.7593, 0.3851], ["Al", 0.0015, 0.4443, 0.613], ["O", 0.6671, 0.3671, 0.4766], ["O", 0.5328, 0.8941, 0.9676], ["O", 0.5005, 0.6537, 0.4607], ["O", 0.4395, 0.6749, 0.9673], ["O", 0.9675, 0.8983, 0.0805], ["O", 0.3599, 0.4639, 0.4053], ["O", 0.6392, 0.5446, 0.8638], ["O", 0.0582, 0.3063, 0.5662], ["O", 0.5979, 0.7989, 0.3047], ["Zr", 0.61, 0.7334, 0.9147], ["Zr", 0.6046, 0.215, 0.3861], ["Zr", 0.4143, 0.0585, 0.2214], ["Zr", 0.1093, 0.1595, 0.6537], ["O", 0.3047, 0.9988, 0.9809], ["O", 0.0725, 0.9588, 0.2756], ["Al", 0.6155, 0.2402, 0.8538], ["Zr", 0.1874, 0.0044, 0.416], ["O", 0.3645, 0.9894, 0.3884], ["Al", 0.9051, 0.7641, 0.0009], ["O", 0.9236, 0.4666, 0.2582], ["Al", 0.0079, 0.2468, 0.415], ["O", 0.4305, 0.845, 0.5565], ["O", 0.8758, 0.6161, 0.9201], ["O", 0.7393, 0.9686, 0.1586], ["Al", 0.684, 0.9292, 0.3016], ["Zr", 0.1268, 0.9479, 0.9748], ["O", 0.8165, 0.1538, 0.0518], ["Zr", 0.7891, 0.5872, 0.7528], ["O", 0.4565, 0.2419, 0.2708], ["O", 0.4784, 0.7274, 0.7506], ["O", 0.8308, 0.9806, 0.3511], ["O", 0.462, 0.2692, 0.4973], ["O", 0.7788, 0.262, 0.8309], ["O", 0.7778, 0.4332, 0.0602], ["O", 0.6023, 0.0838, 0.8758], ["Zr", 0.3602, 0.8189, 0.0244], ["O", 0.0193, 0.3437, 0.0308], ["O", 0.4351, 0.4369, 0.6657], ["O", 0.1885, 0.8115, 0.0898], ["Zr", 0.0356, 0.7302, 0.547], ["Zr", 0.4246, 0.3197, 0.0727], ["Al", 0.9523, 0.9232, 0.7769], ["O", 0.5335, 0.4557, 0.1609], ["O", 0.2642, 0.5422, 0.8285], ["O", 0.4571, 0.4478, 0.9522], ["Zr", 0.7054, 0.9888, 0.9852], ["O", 0.446, 0.2343, 0.8584], ["O", 0.4052, 0.8822, 0.1909], ["O", 0.2159, 0.8094, 0.3869], ["O", 0.287, 0.3882, 0.196], ["Zr", 0.5917, 0.7541, 0.6005]]}, "structure_after_r2scan": {"lattice_angstrom": [[11.115, -0.079, -0.008], [-0.079, 11.405, -0.04], [-0.008, -0.04, 11.031]], "sites_fractional": [["O", 0.5768, 0.0491, 0.3031], ["O", 0.716, 0.1362, 0.5043], ["O", 0.6524, 0.6343, 0.0759], ["Zr", 0.8354, 0.0001, 0.5313], ["Al", 0.7454, 0.2865, 0.0951], ["O", 0.5979, 0.2561, 0.6924], ["O", 0.2613, 0.8423, 0.8686], ["Zr", 0.923, 0.0344, 0.1925], ["Zr", 0.4285, 0.5506, 0.8077], ["O", 0.0537, 0.4772, 0.753], ["Al", 0.051, 0.4911, 0.349], ["O", 0.0602, 0.1074, 0.0507], ["O", 0.1799, 0.7339, 0.6671], ["Al", 0.302, 0.5296, 0.2675], ["Zr", 0.4016, 0.8062, 0.3723], ["Al", 0.7849, 0.4111, 0.3486], ["Zr", 0.0942, 0.6397, 0.8154], ["O", 0.8423, 0.4335, 0.6599], ["Zr", 0.5314, 0.4803, 0.509], ["O", 0.7205, 0.2896, 0.2535], ["O", 0.9514, 0.8851, 0.6204], ["O", 0.2494, 0.2783, 0.0042], ["Zr", 0.1271, 0.2572, 0.1501], ["Zr", 0.4047, 0.2311, 0.676], ["O", 0.6868, 0.5345, 0.3472], ["O", 0.6174, 0.3101, 0.0003], ["O", 0.2556, 0.1764, 0.5208], ["Al", 0.6231, 0.4801, 0.018], ["O", 0.03, 0.1022, 0.4757], ["Zr", 0.9175, 0.1601, 0.8807], ["O", 0.6528, 0.5799, 0.6111], ["O", 0.0453, 0.2567, 0.812], ["O", 0.0397, 0.5428, 0.4989], ["O", 0.9574, 0.6869, 0.1299], ["O", 0.0145, 0.8089, 0.8757], ["Zr", 0.9453, 0.5159, 0.071], ["Zr", 0.3128, 0.2896, 0.3802], ["O", 0.2383, 0.1445, 0.2636], ["O", 0.6999, 0.8877, 0.5473], ["O", 0.8976, 0.1338, 0.6656], ["O", 0.1878, 0.9711, 0.5994], ["O", 0.8807, 0.3319, 0.4486], ["O", 0.1075, 0.5467, 0.9761], ["Zr", 0.0813, 0.7721, 0.2447], ["O", 0.7622, 0.8146, 0.9758], ["O", 0.0684, 0.0278, 0.8125], ["O", 0.4741, 0.1414, 0.0655], ["O", 0.2464, 0.2824, 0.7348], ["O", 0.9463, 0.6602, 0.6826], ["O", 0.7126, 0.7474, 0.7547], ["Zr", 0.3095, 0.88, 0.693], ["Zr", 0.1597, 0.3834, 0.8802], ["O", 0.3921, 0.6556, 0.2445], ["O", 0.8417, 0.9933, 0.8514], ["Zr", 0.7691, 0.2694, 0.6264], ["O", 0.3765, 0.0446, 0.7559], ["O", 0.9785, 0.1932, 0.258], ["O", 0.1521, 0.586, 0.2723], ["O", 0.1199, 0.3463, 0.3447], ["Al", 0.4322, 0.0835, 0.9115], ["Zr", 0.5819, 0.6231, 0.2417], ["O", 0.9702, 0.7504, 0.384], ["Al", 0.9953, 0.4393, 0.6105], ["O", 0.6679, 0.362, 0.4759], ["O", 0.5368, 0.8864, 0.9699], ["O", 0.4981, 0.6569, 0.4598], ["O", 0.4381, 0.6718, 0.9699], ["O", 0.9683, 0.9026, 0.0732], ["O", 0.3635, 0.4637, 0.4023], ["O", 0.6402, 0.5435, 0.8638], ["O", 0.0595, 0.3055, 0.5703], ["O", 0.6011, 0.7997, 0.3055], ["Zr", 0.6116, 0.7283, 0.9158], ["Zr", 0.6025, 0.2119, 0.3794], ["Zr", 0.4018, 0.0572, 0.2082], ["Zr", 0.111, 0.161, 0.6558], ["O", 0.3112, 0.0081, 0.0148], ["O", 0.071, 0.9537, 0.2782], ["Al", 0.6146, 0.2365, 0.8529], ["Zr", 0.1867, 0.0076, 0.4172], ["O", 0.3618, 0.9895, 0.3844], ["Al", 0.9091, 0.766, 0.9989], ["O", 0.9188, 0.4734, 0.2621], ["Al", 0.0066, 0.2472, 0.4152], ["O", 0.4325, 0.8487, 0.5589], ["O", 0.8896, 0.6176, 0.9155], ["O", 0.7426, 0.9708, 0.1533], ["Al", 0.6802, 0.9327, 0.2941], ["Zr", 0.1317, 0.9514, 0.9794], ["O", 0.8148, 0.154, 0.0449], ["Zr", 0.7875, 0.5847, 0.7478], ["O", 0.4514, 0.2387, 0.2677], ["O", 0.4803, 0.722, 0.751], ["O", 0.8283, 0.9759, 0.3516], ["O", 0.4623, 0.2706, 0.4937], ["O", 0.7777, 0.2569, 0.8262], ["O", 0.7831, 0.4337, 0.0565], ["O", 0.5981, 0.0823, 0.8759], ["Zr", 0.3625, 0.8149, 0.0278], ["O", 0.0232, 0.3508, 0.0377], ["O", 0.4449, 0.4376, 0.6634], ["O", 0.1886, 0.8124, 0.0923], ["Zr", 0.0394, 0.7306, 0.5455], ["Zr", 0.4264, 0.3209, 0.0709], ["Al", 0.9582, 0.9167, 0.7748], ["O", 0.5322, 0.4581, 0.1598], ["O", 0.2559, 0.5404, 0.8118], ["O", 0.4488, 0.448, 0.9484], ["Zr", 0.704, 0.983, 0.9785], ["O", 0.4457, 0.2367, 0.8607], ["O", 0.41, 0.8808, 0.1947], ["O", 0.2128, 0.8066, 0.3944], ["O", 0.2863, 0.388, 0.1953], ["Zr", 0.5913, 0.754, 0.6012]]}, "run_times": ["r²SCAN and HSE06 on the channel's crystal in our DFT code (8 atoms): 8 s on 16 vCPUs (Intel Xeon).", "melt, quench and vibrations of the glass with PET-MAD, 6 runs (114 atoms): 1,701 to 1,749 s each on 4 vCPUs (AMD EPYC).", "r²SCAN relaxation of the glass in our DFT code, 6 runs (114 atoms): 88 to 669 s each on 16 vCPUs (AMD EPYC).", "levels of the glass in our DFT code, once with HSE06 and twice with dielectric-dependent PBE0, 6 runs (114 atoms): 209 to 320 s each on 16 vCPUs (AMD EPYC).", "melt and quench of the insulator on the channel with PET-MAD, 10 runs (277 atoms): 839 to 2,415 s each on 16 vCPUs (AMD EPYC, Intel Xeon).", "r²SCAN relaxation of the stack in our DFT code, 10 runs (373 atoms): 201 to 491 s each on 16 vCPUs (AMD EPYC, Intel Xeon)."]}